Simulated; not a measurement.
{"formula": "Cu3PS4", "space_group": "Pmn2_1", "property": "relaxed structure and ground state", "method": {"name": "PBEsol", "program": "dft", "in_general": "The crystal is relaxed with density functional theory in a plane-wave PAW code, using PBEsol, a GGA functional, with spin. DFT starts from a learned potential's guess (PET-MAD or PET-OMat) where that lies near the starting structure, and from the starting structure too where the guess goes far. A few collinear magnetic orders are tried wherever a moment survives, and the relaxation keeps the starting symmetry unless such an order lowers it. All this is at 0 K, for perfectly ordered crystals, without zero-point energy, spin–orbit coupling, a Hubbard U or long-range dispersion forces."}, "structure": {"cell": {"a": 7.157, "b": 6.241, "c": 5.991}, "sites": [["Cu", "2a", 0, 0.152, 0], ["Cu", "4b", 0.2469, 0.3248, 0.4918], ["P", "2a", 0, 0.826, 0.5022], ["S", "2a", 0, 0.1393, 0.6243], ["S", "2a", 0, 0.8219, 0.1535], ["S", "4b", 0.2401, 0.6663, 0.6186]], "relaxed_in": "PBEsol", "starting_structure": "a measured one from the Crystallography Open Database", "before_relaxation": {"space_group": "Pmn2_1", "cell": {"a": 7.282, "b": 6.339, "c": 6.075}, "sites": [["Cu", "2a", 0, 0.1475, 0], ["Cu", "4b", 0.2456, 0.3216, 0.489], ["P", "2a", 0, 0.8234, 0.5016], ["S", "2a", 0, 0.1281, 0.6193], ["S", "2a", 0, 0.8175, 0.1601], ["S", "4b", 0.233, 0.668, 0.6119]]}}, "values": {"volume_Å3_per_atom": 16.73, "density_g_per_cm3": 4.34, "formation_energy_eV_per_atom": -0.325, "band_gap_eV": 1.04, "least_direct_gap_eV": 1.06, "magnetic_order": "none"}, "measured": ["Measured at an unlisted temperature: a = 7.282 Å, b = 6.339 Å and c = 6.075 Å (Zeitschrift für Kristallographie 217, 51, 2002; COD 8104123). The relaxed volume is 4.6% smaller. In the measured cell, the relaxed fractional coordinates put every atom within 0.08 Å of its measured place."], "notes_on_the_results": {"notes": ["Relaxed Cu₃PS₄: space group Pmn2_1, 16 atoms in the primitive cell, 16.73 Å³ per atom, 4.34 g/cm³", "Neighbours: Cu1 has 4 S (1 at 2.25, 1 at 2.26 and 2 at 2.29 Å) [CuS₄ tetrahedron]. Cu2 has 4 S (1 at 2.24, 1 at 2.25 and 2 at 2.26 Å) [CuS₄ tetrahedron, angles 105 to 114°]. P has 4 S (2 at 2.09 and 2 at 2.11 Å). S1 has 1 P at 2.09 Å and 3 Cu (1 at 2.25 and 2 at 2.26 Å). S2 has 1 P at 2.09 Å and 3 Cu (2 at 2.25 and 1 at 2.26 Å). S3 has 1 P at 2.11 Å and 3 Cu (1 at 2.24, 1 at 2.26 and 1 at 2.29 Å). The shortest Cu–Cu distance is 3.48 Å.", "Formation energy: −0.325 eV per atom, from fcc Cu (space group Fm-3m), black P (space group Cmce; measured enthalpies usually start from red P or else from white P, which lies higher) and orthorhombic S₈ (space group Fddd).", "Magnetism: no moments survive from a start with parallel spins.", "Band gap (PBEsol): 1.04 eV, indirect, from the zone-boundary point k = (0, 0.5, 0) to a point near k = (0, 0, 0.4). The least direct gap is 1.06 eV, at Γ. Here k is in the reciprocal axes of the conventional cell."]}, "run_times": {"this_calculation": ["PBEsol single point, 2 runs (16 atoms): 35 s (150 k-points) and 37 s (36 k-points, spin-polarised) on 4 vCPUs (Intel Xeon).", "PBEsol relaxation (16 atoms, 36 k-points, 6 steps): 28 s on 4 vCPUs (Intel Xeon).", "PBEsol single point with band energies, 2 runs (16 atoms, 36 k-points): 12 s (bands at 22 k-points) and 44 s (bands at 72 k-points) on 4 vCPUs.", "Together these used 10 vCPU-minutes."]}}